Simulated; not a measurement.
{"formula": "Al2O3", "space_group": "R-3c", "property": "point defect", "of": {"defect": "interstitial Al"}, "method": {"name": "HSE06 supercell at one k-point, with the atoms relaxed from where r²SCAN left them after a search in PBEsol, and corrected for its size, with r²SCAN's changes of energy in a larger supercell of 190 atoms", "program": "VASP 6.6.1, with our DFT code for the band gap and the permittivities, and pydefect 0.10.1 for the correction", "known_error": "This sort of defect wasn't checked systematically, but donors' levels deeper than 0.1 eV were 0.3 eV from measured ones on average, and anion vacancies' 0.5 eV; those tests had no larger supercell and no relaxation in the hybrid."}, "notes": ["Charges from +3 to +1 were calculated, in a supercell of 80 atoms whose images lie 9.5 Å apart. There, at one mean-value k-point, away from Γ, VASP relaxed six defect structures with PBEsol, and then, with r²SCAN, the best at each charge that the defect held. A relaxation stops, often at its first step in the second functional, once it is predicted to gain under 4 meV more in the first or 8 meV in the second, and that gain is counted. One that runs out of steps may have up to 50 meV left. The size correction (after Kumagai and Oba) uses a static permittivity of 9.3 to 11.3 by axis.", "Each charge's spin was chosen in PBEsol, at a k-point that splits degenerate levels, so a higher one may be the true one. Only the nearest neighbours are listed, so longer bonds may be left out.", "The remaining notes are on the crystal's structure and ground state.", "The gap in r²SCAN is typically 20 to 30% too narrow, by our tests."], "caution": "Some of these results are doubtful; see the notes after them.", "values": {"host_band_gap_eV": 8.09, "stable_charges": null, "transition_levels": [{"charges": "+3/+1", "above_valence_band_eV": 6.53, "below_conduction_band_eV": 1.56}, {"charges": "+1/0", "above_valence_band_eV": null, "below_conduction_band_eV": null}]}, "structure": {"cell": {"a": 4.759, "c": 12.995}, "sites": [["Al", "12c", 0, 0, 0.1481], ["O", "18e", 0.3064, 0, 0.25]], "relaxed_in": "r²SCAN", "starting_structure": "a measured one from the Crystallography Open Database"}, "ground_state": {"method": "r²SCAN", "program": "our DFT code", "energy_above_hull_meV_per_atom": 0, "magnetic_order": "none"}, "notes_on_the_results": {"notes": ["VASP then relaxed the perfect cell and three of the defect's structures in HSE06, on the same lattice. The perfect cell's atoms hardly moved. The valence-band top is the perfect cell's highest level, moved by r²SCAN's step from its k-point to the true top, and the gap of 8.1 eV is HSE06's by our DFT code.", "The study in r²SCAN has these doubts. No charge more negative than +1 was calculated. The defect may rearrange again to take more carriers, so which of those are stable isn't known. The hybrid started only from its structures, so a level beside a charge of 0 isn't settled here either.", "With r²SCAN, VASP also relaxed the states that are stable or nearly so in a larger supercell, of 190 atoms whose images lie 12.7 Å apart, and corrected them likewise. That changed their energies by −0.04 eV at +3, −0.10 eV at +2 and −0.22 eV at +1. HSE06 wasn't run in that cell, and its energies at those charges are given the same changes.", "As the Fermi level rises through the gap, the defect's charge seems to go from +3 to +1, then 0. (+3/+1) lies 6.53 eV above the valence-band top and 1.56 eV below the conduction-band bottom. It takes more than one electron at once (negative U), and there the charge +2 lies 0.34 eV higher. (+1/0) is shallow: no supercell had that charge, and a hydrogen-like model with a calculated band mass of 0.39 free-electron masses binds it by roughly 0.054 eV. No negative state was found to be stable in the gap.", "Counting from the valence-band top, the study from r²SCAN's energies, in the same gap, has (+3/+1) at 6.71 eV; (+1/0) shallow, about 0.054 eV from the conduction-band bottom by a hydrogen-like model. Not all of that study's levels are settled.", "At a charge of +3, it has 6 O at 1.86 Å. At a charge of +1, it has 5 O at 1.82 to 2.10 Å and 1 Al at 2.16 Å.", "The defect's own relaxation in HSE06 gained 0.00 eV at +3, 0.01 eV at +2 and 0.01 eV at +1.", "The following capture's numbers are only for information, and aren't settled, since one of its two states isn't counted as stable. At a charge of +1 the defect can capture a hole from the valence-band top, which frees 6.19 eV. The atoms then move, by 4.1 amu^½ Å in mass-weighted distance, and give 2.17 eV to phonons, so the emission peaks at 4.02 eV. Of that relaxation, 0.50 eV is the correction for the cell's size, mostly for the ions' polarisation beyond it. The motion and its forces are only those within the cell. By the forces that set off that motion, the phonons' mean energy is 74 meV, and so the Huang–Rhys factor is 29. That makes the band 0.94 eV wide at half its height in the cold, and 1.00 eV at 300 K. The two states' parabolas cross 1.9 eV up, which is the classical barrier to capture without light. Any error in HSE06's gap passes into these energies. This capture is at the level (+2/+1), 6.19 eV above the valence-band top and 1.90 eV below the conduction-band bottom. That isn't among the levels above, since the state at a charge of +2 misses being stable by 0.34 eV where it comes nearest. In that state, with one unpaired electron and 91% of the atoms' spin on two Al and three O, it has 6 O at 1.91 to 1.99 Å and 1 Al at 2.24 Å.", "No run was made at a charge of 0, so a deeper state there isn't ruled out. No run was made at a negative charge, since the search stops where PBEsol shows no level of the defect's own for more electrons, so such a state isn't ruled out. No search was made for a distortion that traps its electron on the host's atoms, and one so light is taken to stay free.", "HSE06 often makes so wide a gap too narrow, by a few tenths of an eV or, in the widest, by over 2 eV, so levels may lie further from one edge or both than is given, and one just inside the true gap may be missed."]}, "run_times": {"this_property": ["Our DFT code, r²SCAN single point (10 atoms, 100 k-points): 6 s on 4 vCPUs (Intel Xeon).", "Our DFT code, HSE06 single point with band energies (10 atoms, 4×4×4 k-mesh, bands at 1 k-point): 9 s on 16 vCPUs (AMD EPYC).", "Our DFT code, r²SCAN single point with band energies (10 atoms, 6×6×6 k-mesh, bands at 4 k-points): 5 s on 4 vCPUs (Intel Xeon).", "Our DFT code, r²SCAN DFPT Γ-point phonons, permittivity and Born charges with their ground state (10 atoms, 100 k-points, 100-point k-mesh for the density and further k-points of its own for the field's response): 9 s on 16 vCPUs (AMD EPYC).", "pydefect, finite-size charge corrections, 17 runs: 1 to 3 s each on 4 vCPUs, summing to 39 s.", "Its runs, timed or not, include those on the perfect crystal, and the semilocal search for the defect's structures."]}}